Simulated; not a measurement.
{"formula": "CeFeI6", "space_group": "P-31m", "property": "orbital make-up of the electronic states", "method": {"name": "r²SCAN+U+rVV10 (U = 2.5 eV on Fe), with Löwdin's projections of the states", "program": "our DFT code", "known_error": "In our tests on eleven compounds of Cr to Ni, VASP's U, which acts on other orbitals than our DFT code's, gave the d states 1 to 9 points more of the valence edge, in one made the lowest empty state another band's, and moved the d states' centre up by up to 0.4 eV and the anion's p down by up to 0.6 in the five where those were compared, while another choice of orbitals often changes a share by 10 to 60% of itself."}, "notes": ["Our DFT code projects the states on free atoms' orbitals, made orthogonal by Löwdin's method, and our own script averages over energy, so counts and shares are approximate.", "A shell's centre is the mean energy of the middle 80% of its filled states, over all its element's atoms, and its marks are the means around their 10% and 90% points. Its count includes its share of the bonds, so a formally empty shell has one too.", "Energies are from the valence-band top, and states are counted down to −12 eV, or −17 for Ce 5d and I 5p. A shell may have gaps between its marks, so its centre is a mean and needn't be a level. Weight in a distant band can pull a mark far out, and the centre too.", "The U lowers the filled states of the shell that it acts on and raises the empty ones, so these figures depend on its size.", "The shares of the highest filled and the lowest empty state are means over any states that are degenerate with them. Those within 0.3 eV can differ, since a flatter band nearby can outweigh that state.", "The rest of the states lies in shells that aren't named, such as most elements' outer s, or in no orbital, as between the atoms. Most metals' empty p shells aren't projected on, so their neighbours' counts and shares take in part of that weight.", "The d shell of Ce is wide enough to take in part of the neighbours' states, so its weight in the filled states can be too high.", "These states are calculated without spin–orbit coupling, which would split Ce 4f and I 5p.", "The remaining notes are on the crystal's structure and ground state.", "r²SCAN leaves the 4f electron of trivalent Ce at the Fermi level, which can make an insulator a metal. A partly filled 4f shell has several states in r²SCAN, and a calculation can end in one that is up to 0.1 eV per atom above the lowest.", "In our tests on five chlorides and bromides, the gap in r²SCAN with a U was up to 1.5 eV too narrow.", "r²SCAN+U+rVV10 can choose the wrong magnetic order, or give one to a crystal that really has none."], "caution": "The crystal's structure or ground state is in some doubt; see the notes after the results.", "values": {"filled_shells": {"Ce 5d": {"electrons_per_atom": 2.2, "centre_eV": null, "lower_mark_eV": null, "upper_mark_eV": -1.1}, "Ce 4f": {"electrons_per_atom": 1.1, "centre_eV": -0.79, "lower_mark_eV": -1.7, "upper_mark_eV": -0.4}, "Fe 3d": {"electrons_per_atom": 6.3, "centre_eV": -4.28, "lower_mark_eV": -5.4, "upper_mark_eV": -1.0}, "I 5p": {"electrons_per_atom": 5.2, "centre_eV": -1.59, "lower_mark_eV": -3.0, "upper_mark_eV": -0.5}}, "shares_within_0.3_eV_of_the_valence_band_top_percent": {"I 5p": 94, "Ce 4f": 3, "Fe 3d": 1, "Ce 5d": 1, "the rest": 1}, "shares_within_0.3_eV_of_the_conduction_band_bottom_percent": {"Ce 4f": 95, "I 5p": 4}, "shares_of_the_highest_filled_state_percent": {"I 5p": 100}, "shares_of_the_lowest_empty_state_percent": {"Ce 4f": 99, "I 5p": 1}}, "structure": {"cell": {"a": 7.257, "c": 6.972}, "sites": [["Ce", "1a", 0, 0, 0], ["Fe", "1b", 0, 0, 0.5], ["I", "6k", 0.3253, 0, 0.2674]], "relaxed_in": "r²SCAN+U+rVV10 (U = 2.5 eV on Fe)", "starting_structure": "a calculated one from the Alexandria database"}, "ground_state": {"method": "r²SCAN+U+rVV10", "program": "our DFT code", "energy_above_hull_meV_per_atom": 45, "magnetic_order": "antiferromagnetic"}, "notes_on_the_results": {"notes": ["Part of Ce 5d lies far down, among the s bands, which pull its lower mark down to −10.9 eV, and can pull its centre too, which comes out at −2.98 eV, so neither is given as a value.", "The remaining notes are on the crystal's structure and ground state.", "The crystal's relaxation began in space group C2/m with 8 atoms in the primitive cell, and ended within 0.03 Å of the higher symmetry of space group P-31m.", "The electrons with a U may settle in several states, and this is the lowest that a search found in this cell.", "Its Ce comes out tetravalent, with no moment, which is doubtful in a compound without N, O, F or Cl: in our tests Ce was trivalent in all 30 such compounds that had a gap and a measured structure, though most of their formulas ask for that. So the real crystal, if it exists, may have moments on Ce, and then a narrower gap or none, whatever the method's usual error."]}, "run_times": {"this_property": ["Our DFT code, r²SCAN+U+rVV10 single point with density of states (16 atoms, 60 k-points, 320-point k-mesh for the density of states, spin-polarised): 4.1 min on 16 vCPUs (Intel Xeon)."]}}